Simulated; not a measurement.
{"formula": "ZnSnP2", "space_group": "I-42d", "property": "relaxed structure and ground state", "method": {"name": "vdW-DF-cx", "program": "VASP 6.6.1", "in_general": "The crystal is relaxed with density functional theory in VASP, a plane-wave PAW code, using vdW-DF-cx, a nonlocal van der Waals functional, with spin. DFT starts from a learned potential's guess (PET-MAD or PET-OMat) where that lies near the starting structure, and from the starting structure too where the guess goes far. A few collinear magnetic orders are tried wherever a moment survives, and the relaxation keeps the starting symmetry unless such an order lowers it. All this is at 0 K, for perfectly ordered crystals, without zero-point energy, spin–orbit coupling or a Hubbard U. VASP gives the energies, forces and stresses, and our own optimiser moves the atoms and the cell, with the stress corrected for the finite cutoff."}, "structure": {"cell": {"a": 5.637, "c": 11.314}, "sites": [["Zn", "4a", 0, 0, 0], ["Sn", "4b", 0, 0, 0.5], ["P", "8d", 0.2259, 0.25, 0.125]], "relaxed_in": "vdW-DF-cx", "starting_structure": "a calculated one from the Materials Project", "before_relaxation": {"space_group": "I-42d", "cell": {"a": 5.648, "c": 11.324}, "sites": [["Zn", "4a", 0, 0, 0], ["Sn", "4b", 0, 0, 0.5], ["P", "8d", 0.2286, 0.25, 0.125]]}}, "values": {"volume_Å3_per_atom": 22.47, "density_g_per_cm3": 4.55, "formation_energy_eV_per_atom": -0.17, "band_gap_eV": 0.79, "least_direct_gap_eV": 0.79, "magnetic_order": "none"}, "notes_on_the_results": {"notes": ["Relaxed ZnSnP₂: space group I-42d, 8 atoms in the primitive cell, 22.47 Å³ per atom, 4.55 g/cm³", "Neighbours: Zn has 4 P at 2.37 Å [ZnP₄ tetrahedron]. Sn has 4 P at 2.52 Å [SnP₄ tetrahedron]. P has 2 Zn at 2.37 Å and 2 Sn at 2.52 Å. The shortest Zn–Sn distance is 3.99 Å, Zn–Zn 3.99 Å and Sn–Sn 3.99 Å.", "Formation energy: −0.170 eV per atom, from hcp Zn (space group P6_3/mmc), white Sn (space group I4_1/amd; vdW-DF-cx puts this form 56 meV per atom lower than grey Sn) and black P (space group Cmce; measured enthalpies start from red P or else from white P, which lies higher).", "Magnetism: no moments survive from a start with parallel spins.", "Band gap (vdW-DF-cx): 0.79 eV, direct, at Γ."]}, "run_times": {"this_calculation": ["VASP, vdW-DF-cx single point, 3 runs (8 atoms): from 32 s (32 k-points, spin-polarised, light settings) to 47 s (128 k-points) on 16 vCPUs, summing to 2.1 min.", "The learned potential PET-OMat, finite-difference Hessian to precondition DFT's relaxation (8 atoms): 14 s on 4 vCPUs (AMD EPYC).", "VASP, vdW-DF-cx relaxation (8 atoms, 75 k-points, 3 steps): 82 s on 16 vCPUs (AMD EPYC).", "VASP, vdW-DF-cx single point with band energies (8 atoms, 147 k-points, bands at 73 k-points): 72 s on 16 vCPUs (AMD EPYC).", "Together these used 75 vCPU-minutes."]}}